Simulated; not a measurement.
{"material": "amorphous In₀.₈Y₀.₂O₁.₅ on GaN", "family": "amorphous insulators on GaN and silicon carbide", "design": {"channel": "GaN", "host": "In", "guest": "Y", "share": 0.2, "nitrogen": 0}, "what": "one periodic stack of amorphous In₀.₈Y₀.₂O₁.₅ and GaN(0001), with two interfaces", "formula": "Ga120In40Y10H18N120O84", "method": "Quenched from the melt with the learned potential PET-MAD, and partly relaxed in r²SCAN with the channel's inner planes held. The barriers use this stack's line-up, HSE06 edges for the channel, and dielectric-dependent PBE0 edges for the vibrating glass. The channel is two mirrored halves, whose backs are capped with hydrogen and face each other across a gap.", "check_against_measurements": {"summary": "Barriers for holes were compared with 18 photoemission values from three groups, mostly of simple oxides on GaN. A change of insulator within one group's values was 0.63 eV off, against 1.03 eV for predicting no change, but among the metal oxides alone it was hardly better than predicting no change. Barriers for electrons failed the same check (1.6 eV off, no better than no change), and oxynitrides, the interface's own dipole and the other properties are unchecked.", "properties": {"barrier for holes": {"bar": "missed, with an error in a change of 0.63 eV, where 0.5 was allowed and predicting no change gives 1.03", "least_change_taken_as_resolved": "0.65 eV"}}, "failed": {"barrier for electrons": "an error in a change of 1.63 eV, against a bar of 0.50 and 1.60 for predicting no change"}}, "known_limit": "Against 12 measured cases on GaN and SiC, ten of this method's conduction edges were within about 0.8 eV, as often high as low. MgO's was about 3 eV too low, and that of an oxide of Al and Ti 1.5 eV too high. So a change in the barrier for electrons between insulators was no better than predicting none.", "caveats": ["By our own rule, a cell is partly crystallised if its cations' strongest Bragg peak is over half a perfect crystal's. Glassy ones have 0.15 to 0.4 of it, and some lie between.", "The hybrid's gaps of these glasses can miss those of real films by about 2 eV either way. Silica's is 9.9 eV against a measured 8.9 (Afanas'ev and Stesmans, 2000), and MgO's barriers on GaN are 2.3 eV for holes and 0.1 for electrons, against a measured 1.2 and 2.8 (Supardan and colleagues, 2019)."], "quench_ps": 13.8, "partly_crystallised": false, "strongest_bragg_peak_of_the_cations": 0.203, "barriers_ev": {"electrons": -0.924, "holes": 0.855}, "r2scan_gap_at_one_k_point_ev": 1.846, "largest_force_left_ev_angstrom": 0.117, "structure_from_learned_potential": {"lattice_angstrom": [[9.567, 5.524, 0.0], [-9.567, 5.524, 0.0], [0.0, 0.0, 47.896]], "sites_fractional": [["Ga", 0.9993, 0.4991, 0.5858], ["Ga", 0.164, 0.8334, 0.5857], ["Ga", 0.9969, 0.0001, 0.5861], ["Ga", 0.1657, 0.3313, 0.5857], ["Ga", 0.3323, 0.6647, 0.5844], ["Ga", 0.3317, 0.1658, 0.5854], ["Ga", 0.4996, 0.5007, 0.5856], ["Ga", 0.6656, 0.8339, 0.5864], ["Ga", 0.4996, 1.0, 0.5852], ["Ga", 0.6671, 0.3352, 0.5868], ["Ga", 0.8318, 0.6661, 0.5868], ["Ga", 0.8319, 0.1651, 0.5857], ["N", 0.1653, 0.6672, 0.5724], ["N", 0.3322, 0.9991, 0.5722], ["N", 0.1647, 0.1646, 0.5722], ["N", 0.3327, 0.4982, 0.572], ["N", 0.4998, 0.8331, 0.5722], ["N", 0.4998, 0.3335, 0.5728], ["N", 0.6657, 0.6672, 0.5727], ["N", 0.8315, 0.9996, 0.5723], ["N", 0.6664, 0.1681, 0.5729], ["N", 0.8323, 0.4999, 0.5725], ["N", 0.9978, 0.8332, 0.5728], ["N", 0.9983, 0.3314, 0.5723], ["Ga", 0.1662, 0.6668, 0.5317], ["Ga", 0.3331, 0.9998, 0.5316], ["Ga", 0.1663, 0.1663, 0.5317], ["Ga", 0.3333, 0.4995, 0.5315], ["Ga", 0.5005, 0.8335, 0.5316], ["Ga", 0.5003, 0.3334, 0.532], ["Ga", 0.6668, 0.6669, 0.532], ["Ga", 0.8332, 0.9999, 0.5318], ["Ga", 0.6669, 0.1673, 0.5319], ["Ga", 0.8331, 0.5, 0.532], ["Ga", 0.9995, 0.8332, 0.532], ["Ga", 0.9998, 0.3331, 0.5318], ["N", 0.0, 0.5, 0.5182], ["N", 0.1667, 0.8333, 0.5182], ["N", 0.0, 0.0, 0.5182], ["N", 0.1667, 0.3333, 0.5182], ["N", 0.3333, 0.6667, 0.5182], ["N", 0.3333, 0.1667, 0.5182], ["N", 0.5, 0.5, 0.5182], ["N", 0.6667, 0.8333, 0.5182], ["N", 0.5, 0.0, 0.5182], ["N", 0.6667, 0.3333, 0.5182], ["N", 0.8333, 0.6667, 0.5182], ["N", 0.8333, 0.1667, 0.5182], ["Ga", 0.0, 0.5, 0.4774], ["Ga", 0.1667, 0.8333, 0.4774], ["Ga", 0.0, 0.0, 0.4774], ["Ga", 0.1667, 0.3333, 0.4774], ["Ga", 0.3333, 0.6667, 0.4774], ["Ga", 0.3333, 0.1667, 0.4774], ["Ga", 0.5, 0.5, 0.4774], ["Ga", 0.6667, 0.8333, 0.4774], ["Ga", 0.5, 0.0, 0.4774], ["Ga", 0.6667, 0.3333, 0.4774], ["Ga", 0.8333, 0.6667, 0.4774], ["Ga", 0.8333, 0.1667, 0.4774], ["N", 0.1667, 0.6667, 0.464], ["N", 0.3333, 1.0, 0.464], ["N", 0.1667, 0.1667, 0.464], ["N", 0.3333, 0.5, 0.464], ["N", 0.5, 0.8333, 0.464], ["N", 0.5, 0.3333, 0.464], ["N", 0.6667, 0.6667, 0.464], ["N", 0.8333, 1.0, 0.464], ["N", 0.6667, 0.1667, 0.464], ["N", 0.8333, 0.5, 0.464], ["N", 0.0, 0.8333, 0.464], ["N", 1.0, 0.3333, 0.464], ["Ga", 0.1667, 0.6667, 0.4231], ["Ga", 0.3333, 1.0, 0.4231], ["Ga", 0.1667, 0.1667, 0.4231], ["Ga", 0.3333, 0.5, 0.4231], ["Ga", 0.5, 0.8333, 0.4231], ["Ga", 0.5, 0.3333, 0.4231], ["Ga", 0.6667, 0.6667, 0.4231], ["Ga", 0.8333, 1.0, 0.4231], ["Ga", 0.6667, 0.1667, 0.4231], ["Ga", 0.8333, 0.5, 0.4231], ["Ga", 0.0, 0.8333, 0.4231], ["Ga", 1.0, 0.3333, 0.4231], ["N", 0.0, 0.5, 0.4098], ["N", 0.1667, 0.8333, 0.4098], ["N", 0.0, 0.0, 0.4098], ["N", 0.1667, 0.3333, 0.4098], ["N", 0.3333, 0.6667, 0.4098], ["N", 0.3333, 0.1667, 0.4098], ["N", 0.5, 0.5, 0.4098], ["N", 0.6667, 0.8333, 0.4098], ["N", 0.5, 0.0, 0.4098], ["N", 0.6667, 0.3333, 0.4098], ["N", 0.8333, 0.6667, 0.4098], ["N", 0.8333, 0.1667, 0.4098], ["Ga", 0.0, 0.5, 0.3689], ["Ga", 0.1667, 0.8333, 0.3689], ["Ga", 0.0, 0.0, 0.3689], ["Ga", 0.1667, 0.3333, 0.3689], ["Ga", 0.3333, 0.6667, 0.3689], ["Ga", 0.3333, 0.1667, 0.3689], ["Ga", 0.5, 0.5, 0.3689], ["Ga", 0.6667, 0.8333, 0.3689], ["Ga", 0.5, 0.0, 0.3689], ["Ga", 0.6667, 0.3333, 0.3689], ["Ga", 0.8333, 0.6667, 0.3689], ["Ga", 0.8333, 0.1667, 0.3689], ["N", 0.1667, 0.6667, 0.3555], ["N", 0.3333, 1.0, 0.3555], ["N", 0.1667, 0.1667, 0.3555], ["N", 0.3333, 0.5, 0.3555], ["N", 0.5, 0.8333, 0.3555], ["N", 0.5, 0.3333, 0.3555], ["N", 0.6667, 0.6667, 0.3555], ["N", 0.8333, 1.0, 0.3555], ["N", 0.6667, 0.1667, 0.3555], ["N", 0.8333, 0.5, 0.3555], ["N", 0.0, 0.8333, 0.3555], ["N", 1.0, 0.3333, 0.3555], ["H", 0.3333, 1.0, 0.3342], ["H", 0.1667, 0.1667, 0.3342], ["H", 0.3333, 0.5, 0.3342], ["H", 0.5, 0.8333, 0.3342], ["H", 0.6667, 0.6667, 0.3342], ["H", 0.6667, 0.1667, 0.3342], ["H", 0.8333, 0.5, 0.3342], ["H", 0.0, 0.8333, 0.3342], ["H", 1.0, 0.3333, 0.3342], ["Ga", 0.0046, 0.5, 0.9987], ["Ga", 0.1685, 0.8304, 0.0015], ["Ga", 0.0031, 0.9992, 0.9988], ["Ga", 0.1691, 0.332, 0.998], ["Ga", 0.3367, 0.6643, 0.9979], ["Ga", 0.3342, 0.1677, 0.0015], ["Ga", 0.503, 0.4947, 0.0076], ["Ga", 0.6688, 0.8305, 0.9984], ["Ga", 0.504, 0.0045, 0.9991], ["Ga", 0.6765, 0.3345, 0.0003], ["Ga", 0.8395, 0.665, 0.9988], ["Ga", 0.837, 0.1648, 0.9999], ["N", 0.1719, 0.6632, 0.0134], ["N", 0.3352, 0.0006, 0.0137], ["N", 0.166, 0.1671, 0.0134], ["N", 0.3361, 0.4982, 0.0127], ["N", 0.5022, 0.8334, 0.0118], ["N", 0.5069, 0.331, 0.015], ["N", 0.6704, 0.6641, 0.013], ["N", 0.8347, 0.9953, 0.013], ["N", 0.6706, 0.1654, 0.0136], ["N", 0.8402, 0.502, 0.0136], ["N", 0.0012, 0.8325, 0.0133], ["N", 0.005, 0.3337, 0.0129], ["Ga", 0.167, 0.6655, 0.0539], ["Ga", 0.3338, 0.9998, 0.0542], ["Ga", 0.1657, 0.1667, 0.0539], ["Ga", 0.3313, 0.4998, 0.0545], ["Ga", 0.5003, 0.8336, 0.0531], ["Ga", 0.5011, 0.3313, 0.0555], ["Ga", 0.6695, 0.6687, 0.0546], ["Ga", 0.8339, 0.9996, 0.0536], ["Ga", 0.6672, 0.1661, 0.054], ["Ga", 0.8348, 0.5006, 0.0539], ["Ga", 0.0001, 0.8337, 0.0539], ["Ga", 0.0005, 0.3336, 0.0535], ["N", 0.0, 0.5, 0.0676], ["N", 0.1667, 0.8333, 0.0676], ["N", 0.0, 0.0, 0.0676], ["N", 0.1667, 0.3333, 0.0676], ["N", 0.3333, 0.6667, 0.0676], ["N", 0.3333, 0.1667, 0.0676], ["N", 0.5, 0.5, 0.0676], ["N", 0.6667, 0.8333, 0.0676], ["N", 0.5, 0.0, 0.0676], ["N", 0.6667, 0.3333, 0.0676], ["N", 0.8333, 0.6667, 0.0676], ["N", 0.8333, 0.1667, 0.0676], ["Ga", 0.0, 0.5, 0.1084], ["Ga", 0.1667, 0.8333, 0.1084], ["Ga", 0.0, 0.0, 0.1084], ["Ga", 0.1667, 0.3333, 0.1084], ["Ga", 0.3333, 0.6667, 0.1084], ["Ga", 0.3333, 0.1667, 0.1084], ["Ga", 0.5, 0.5, 0.1084], ["Ga", 0.6667, 0.8333, 0.1084], ["Ga", 0.5, 0.0, 0.1084], ["Ga", 0.6667, 0.3333, 0.1084], ["Ga", 0.8333, 0.6667, 0.1084], ["Ga", 0.8333, 0.1667, 0.1084], ["N", 0.1667, 0.6667, 0.1218], ["N", 0.3333, 1.0, 0.1218], ["N", 0.1667, 0.1667, 0.1218], ["N", 0.3333, 0.5, 0.1218], ["N", 0.5, 0.8333, 0.1218], ["N", 0.5, 0.3333, 0.1218], ["N", 0.6667, 0.6667, 0.1218], ["N", 0.8333, 1.0, 0.1218], ["N", 0.6667, 0.1667, 0.1218], ["N", 0.8333, 0.5, 0.1218], ["N", 0.0, 0.8333, 0.1218], ["N", 1.0, 0.3333, 0.1218], ["Ga", 0.1667, 0.6667, 0.1627], ["Ga", 0.3333, 1.0, 0.1627], ["Ga", 0.1667, 0.1667, 0.1627], ["Ga", 0.3333, 0.5, 0.1627], ["Ga", 0.5, 0.8333, 0.1627], ["Ga", 0.5, 0.3333, 0.1627], ["Ga", 0.6667, 0.6667, 0.1627], ["Ga", 0.8333, 1.0, 0.1627], ["Ga", 0.6667, 0.1667, 0.1627], ["Ga", 0.8333, 0.5, 0.1627], ["Ga", 0.0, 0.8333, 0.1627], ["Ga", 1.0, 0.3333, 0.1627], ["N", 0.0, 0.5, 0.176], ["N", 0.1667, 0.8333, 0.176], ["N", 0.0, 0.0, 0.176], ["N", 0.1667, 0.3333, 0.176], ["N", 0.3333, 0.6667, 0.176], ["N", 0.3333, 0.1667, 0.176], ["N", 0.5, 0.5, 0.176], ["N", 0.6667, 0.8333, 0.176], ["N", 0.5, 0.0, 0.176], ["N", 0.6667, 0.3333, 0.176], ["N", 0.8333, 0.6667, 0.176], ["N", 0.8333, 0.1667, 0.176], ["Ga", 0.0, 0.5, 0.2169], ["Ga", 0.1667, 0.8333, 0.2169], ["Ga", 0.0, 0.0, 0.2169], ["Ga", 0.1667, 0.3333, 0.2169], ["Ga", 0.3333, 0.6667, 0.2169], ["Ga", 0.3333, 0.1667, 0.2169], ["Ga", 0.5, 0.5, 0.2169], ["Ga", 0.6667, 0.8333, 0.2169], ["Ga", 0.5, 0.0, 0.2169], ["Ga", 0.6667, 0.3333, 0.2169], ["Ga", 0.8333, 0.6667, 0.2169], ["Ga", 0.8333, 0.1667, 0.2169], ["N", 0.1667, 0.6667, 0.2303], ["N", 0.3333, 1.0, 0.2303], ["N", 0.1667, 0.1667, 0.2303], ["N", 0.3333, 0.5, 0.2303], ["N", 0.5, 0.8333, 0.2303], ["N", 0.5, 0.3333, 0.2303], ["N", 0.6667, 0.6667, 0.2303], ["N", 0.8333, 1.0, 0.2303], ["N", 0.6667, 0.1667, 0.2303], ["N", 0.8333, 0.5, 0.2303], ["N", 0.0, 0.8333, 0.2303], ["N", 1.0, 0.3333, 0.2303], ["H", 0.3333, 1.0, 0.2516], ["H", 0.1667, 0.1667, 0.2516], ["H", 0.3333, 0.5, 0.2516], ["H", 0.5, 0.8333, 0.2516], ["H", 0.6667, 0.6667, 0.2516], ["H", 0.6667, 0.1667, 0.2516], ["H", 0.8333, 0.5, 0.2516], ["H", 0.0, 0.8333, 0.2516], ["H", 1.0, 0.3333, 0.2516], ["O", 0.6416, 0.8599, 0.8031], ["O", 0.1798, 0.3487, 0.9588], ["O", 0.4727, 0.6985, 0.8488], ["O", 0.5002, 0.1799, 0.8931], ["O", 0.9753, 0.1581, 0.6811], ["O", 0.9879, 0.6642, 0.6867], ["O", 0.4666, 0.5344, 0.7807], ["In", 0.16, 0.0094, 0.6454], ["In", 0.3184, 0.3287, 0.7563], ["O", 0.6722, 0.0087, 0.6779], ["In", 0.826, 0.405, 0.8274], ["O", 0.3545, 0.3441, 0.912], ["In", 0.9933, 0.3266, 0.9376], ["O", 0.7017, 0.6322, 0.8611], ["O", 0.3079, 0.0779, 0.8335], ["O", 0.8261, 0.1558, 0.6252], ["In", 0.9678, 0.83, 0.7806], ["O", 0.1552, 0.987, 0.6869], ["O", 0.845, 0.2487, 0.8495], ["In", 0.3069, 0.01, 0.7788], ["In", 0.4723, 0.1687, 0.7142], ["In", 0.5001, 0.5075, 0.7031], ["In", 0.0003, 0.3285, 0.6462], ["In", 0.1482, 0.3451, 0.7047], ["O", 0.6778, 0.8387, 0.6249], ["Y", 0.0205, 0.2486, 0.8723], ["O", 0.6756, 0.0055, 0.9039], ["Y", 0.1701, 0.8122, 0.713], ["O", 0.1044, 0.9638, 0.8733], ["O", 0.3534, 0.2111, 0.7842], ["O", 0.4995, 0.5029, 0.6249], ["O", 0.9794, 0.8396, 0.7351], ["O", 0.4809, 0.0073, 0.7941], ["O", 0.1687, 0.8431, 0.6248], ["In", 0.4777, 0.2635, 0.8204], ["In", 0.1436, 0.6351, 0.8832], ["In", 0.6869, 0.6666, 0.9335], ["In", 0.682, 0.1817, 0.8804], ["In", 0.1062, 0.6955, 0.8173], ["O", 0.6451, 0.1622, 0.7309], ["O", 0.1606, 0.805, 0.9639], ["O", 0.6426, 0.3337, 0.8506], ["Y", 0.6863, 0.8255, 0.7586], ["O", 0.3407, 0.8078, 0.901], ["O", 0.8193, 0.5204, 0.7389], ["In", 0.5333, 0.8212, 0.8843], ["In", 0.6764, 0.6797, 0.6482], ["O", 0.1703, 0.6398, 0.7381], ["In", 0.6507, 0.1621, 0.7731], ["O", 0.8473, 0.6644, 0.96], ["O", 0.0069, 0.6762, 0.908], ["O", 0.966, 0.5104, 0.7956], ["O", 0.291, 0.6443, 0.802], ["In", 0.2879, 0.4483, 0.8153], ["In", 0.4844, 0.3258, 0.6482], ["In", 0.8095, 0.1713, 0.707], ["O", 0.167, 0.336, 0.6237], ["O", 0.8268, 0.3096, 0.6724], ["O", 0.4907, 0.0217, 0.9608], ["O", 0.3494, 0.3592, 0.6755], ["Y", 0.8218, 0.9936, 0.9327], ["O", 0.3283, 0.4845, 0.7274], ["O", 0.2563, 0.7905, 0.8491], ["O", 0.3285, 0.1652, 0.6239], ["In", 0.7694, 0.0469, 0.8269], ["O", 0.0201, 0.003, 0.96], ["In", 0.442, 0.8371, 0.8221], ["O", 0.6617, 0.3326, 0.626], ["O", 0.6556, 0.3415, 0.7916], ["O", 0.8445, 0.3281, 0.9089], ["In", 0.3253, 0.5037, 0.6478], ["O", 0.3339, 0.6638, 0.6228], ["In", 0.8329, 0.9933, 0.6508], ["O", 0.3451, 0.6638, 0.959], ["O", 0.8246, 0.1731, 0.7906], ["In", 0.996, 0.0029, 0.7084], ["In", 0.8309, 0.6712, 0.7083], ["In", 0.3377, 0.8398, 0.9431], ["O", 0.8522, 0.1564, 0.9625], ["O", 0.0118, 0.0332, 0.7908], ["O", 0.9795, 0.5749, 0.853], ["O", 0.6565, 0.6504, 0.7303], ["O", 0.3256, 0.005, 0.7359], ["O", 0.5022, 0.6621, 0.6745], ["In", 0.6489, 0.1544, 0.6488], ["In", 0.1933, 0.1725, 0.935], ["O", 0.1524, 0.467, 0.9011], ["Y", 0.3068, 0.9902, 0.8765], ["O", 0.8359, 0.019, 0.7355], ["O", 0.161, 0.2768, 0.8397], ["O", 0.9078, 0.0295, 0.8523], ["O", 0.5011, 0.1782, 0.6728], ["In", 0.095, 0.0477, 0.8333], ["O", 0.7551, 0.6908, 0.7846], ["O", 0.9729, 0.3194, 0.7332], ["O", 0.9906, 0.8114, 0.8249], ["O", 0.683, 0.3396, 0.9627], ["O", 0.3524, 0.2238, 0.9655], ["O", 0.2477, 0.0133, 0.923], ["O", 0.8267, 0.8402, 0.6799], ["O", 0.6685, 0.5195, 0.6757], ["O", 0.9997, 0.4908, 0.9603], ["In", 0.8447, 0.4917, 0.9343], ["O", 0.6627, 0.4785, 0.9175], ["O", 0.4567, 0.4339, 0.8347], ["O", 0.8611, 0.8275, 0.9126], ["O", 0.1467, 0.8112, 0.78], ["O", 0.6803, 0.8152, 0.9606], ["O", 0.5182, 0.6469, 0.9088], ["O", 0.4999, 0.9943, 0.6238], ["In", 0.3251, 0.5095, 0.9279], ["Y", 0.9205, 0.7552, 0.8705], ["In", 0.3292, 0.8248, 0.6422], ["In", 0.9902, 0.1801, 0.7656], ["In", 0.3236, 0.618, 0.7589], ["Y", 0.8643, 0.5215, 0.6537], ["O", 0.995, 0.0046, 0.6249], ["O", 0.8238, 0.6541, 0.6249], ["In", 0.9785, 0.4933, 0.7525], ["Y", 0.5373, 0.4319, 0.8796], ["O", 0.4971, 0.7972, 0.7398], ["O", 0.1374, 0.1872, 0.7321], ["Y", 0.6163, 0.6565, 0.823], ["O", 0.9915, 0.4891, 0.6237], ["O", 0.1551, 0.4722, 0.6733], ["O", 0.1735, 0.3723, 0.7778], ["O", 0.58, 0.9939, 0.8514], ["In", 0.0386, 0.8447, 0.9359], ["In", 0.6515, 0.4965, 0.7627], ["O", 0.496, 0.3525, 0.7325], ["In", 0.5149, 0.8283, 0.6973], ["O", 0.3413, 0.8363, 0.6842], ["O", 0.0201, 0.1707, 0.9143], ["Y", 0.4987, 0.2097, 0.938]]}, "structure_after_r2scan": {"lattice_angstrom": [[9.567, 5.524, 0.0], [-9.567, 5.524, 0.0], [0.0, 0.0, 47.896]], "sites_fractional": [["Ga", 0.9974, 0.4992, 0.5858], ["Ga", 0.1629, 0.834, 0.5856], ["Ga", 0.9958, 0.0009, 0.586], ["Ga", 0.1642, 0.3318, 0.5855], ["Ga", 0.3311, 0.6654, 0.5845], ["Ga", 0.3304, 0.1662, 0.5853], ["Ga", 0.4982, 0.501, 0.5855], ["Ga", 0.6647, 0.8341, 0.5862], ["Ga", 0.4982, 0.0003, 0.5851], ["Ga", 0.6656, 0.3358, 0.5868], ["Ga", 0.8306, 0.6663, 0.5868], ["Ga", 0.8304, 0.1654, 0.5855], ["N", 0.1639, 0.6675, 0.5726], ["N", 0.3311, 0.9997, 0.5721], ["N", 0.1636, 0.1653, 0.5721], ["N", 0.3315, 0.499, 0.5721], ["N", 0.4988, 0.8335, 0.5722], ["N", 0.4986, 0.334, 0.5728], ["N", 0.6647, 0.6674, 0.5727], ["N", 0.8304, 0.0001, 0.5723], ["N", 0.6652, 0.1686, 0.5729], ["N", 0.8309, 0.5004, 0.5725], ["N", 0.9966, 0.8338, 0.5729], ["N", 0.9969, 0.3318, 0.5723], ["Ga", 0.1661, 0.6668, 0.5317], ["Ga", 0.333, 0.9999, 0.5316], ["Ga", 0.1661, 0.1664, 0.5317], ["Ga", 0.3332, 0.4997, 0.5315], ["Ga", 0.5004, 0.8335, 0.5316], ["Ga", 0.5002, 0.3335, 0.5319], ["Ga", 0.6668, 0.6669, 0.532], ["Ga", 0.8331, 1.0, 0.5317], ["Ga", 0.6667, 0.1674, 0.5319], ["Ga", 0.8329, 0.5001, 0.532], ["Ga", 0.9993, 0.8332, 0.532], ["Ga", 0.9997, 0.3332, 0.5317], ["N", 0.0, 0.5, 0.5182], ["N", 0.1667, 0.8333, 0.5182], ["N", 0.0, 0.0, 0.5182], ["N", 0.1667, 0.3333, 0.5182], ["N", 0.3333, 0.6667, 0.5182], ["N", 0.3333, 0.1667, 0.5182], ["N", 0.5, 0.5, 0.5182], ["N", 0.6667, 0.8333, 0.5182], ["N", 0.5, 0.0, 0.5182], ["N", 0.6667, 0.3333, 0.5182], ["N", 0.8333, 0.6667, 0.5182], ["N", 0.8333, 0.1667, 0.5182], ["Ga", 0.0, 0.5, 0.4774], ["Ga", 0.1667, 0.8333, 0.4774], ["Ga", 0.0, 0.0, 0.4774], ["Ga", 0.1667, 0.3333, 0.4774], ["Ga", 0.3333, 0.6667, 0.4774], ["Ga", 0.3333, 0.1667, 0.4774], ["Ga", 0.5, 0.5, 0.4774], ["Ga", 0.6667, 0.8333, 0.4774], ["Ga", 0.5, 0.0, 0.4774], ["Ga", 0.6667, 0.3333, 0.4774], ["Ga", 0.8333, 0.6667, 0.4774], ["Ga", 0.8333, 0.1667, 0.4774], ["N", 0.1667, 0.6667, 0.464], ["N", 0.3333, 1.0, 0.464], ["N", 0.1667, 0.1667, 0.464], ["N", 0.3333, 0.5, 0.464], ["N", 0.5, 0.8333, 0.464], ["N", 0.5, 0.3333, 0.464], ["N", 0.6667, 0.6667, 0.464], ["N", 0.8333, 1.0, 0.464], ["N", 0.6667, 0.1667, 0.464], ["N", 0.8333, 0.5, 0.464], ["N", 0.0, 0.8333, 0.464], ["N", 1.0, 0.3333, 0.464], ["Ga", 0.1667, 0.6667, 0.4231], ["Ga", 0.3333, 1.0, 0.4231], ["Ga", 0.1667, 0.1667, 0.4231], ["Ga", 0.3333, 0.5, 0.4231], ["Ga", 0.5, 0.8333, 0.4231], ["Ga", 0.5, 0.3333, 0.4231], ["Ga", 0.6667, 0.6667, 0.4231], ["Ga", 0.8333, 1.0, 0.4231], ["Ga", 0.6667, 0.1667, 0.4231], ["Ga", 0.8333, 0.5, 0.4231], ["Ga", 0.0, 0.8333, 0.4231], ["Ga", 1.0, 0.3333, 0.4231], ["N", 0.0, 0.5, 0.4098], ["N", 0.1667, 0.8333, 0.4098], ["N", 0.0, 0.0, 0.4098], ["N", 0.1667, 0.3333, 0.4098], ["N", 0.3333, 0.6667, 0.4098], ["N", 0.3333, 0.1667, 0.4098], ["N", 0.5, 0.5, 0.4098], ["N", 0.6667, 0.8333, 0.4098], ["N", 0.5, 0.0, 0.4098], ["N", 0.6667, 0.3333, 0.4098], ["N", 0.8333, 0.6667, 0.4098], ["N", 0.8333, 0.1667, 0.4098], ["Ga", 0.0, 0.5, 0.3689], ["Ga", 0.1667, 0.8333, 0.3689], ["Ga", 0.0, 0.0, 0.3689], ["Ga", 0.1667, 0.3333, 0.3689], ["Ga", 0.3333, 0.6667, 0.3689], ["Ga", 0.3333, 0.1667, 0.3689], ["Ga", 0.5, 0.5, 0.3689], ["Ga", 0.6667, 0.8333, 0.3689], ["Ga", 0.5, 0.0, 0.3689], ["Ga", 0.6667, 0.3333, 0.3689], ["Ga", 0.8333, 0.6667, 0.3689], ["Ga", 0.8333, 0.1667, 0.3689], ["N", 0.1667, 0.6667, 0.3555], ["N", 0.3333, 1.0, 0.3555], ["N", 0.1667, 0.1667, 0.3555], ["N", 0.3333, 0.5, 0.3555], ["N", 0.5, 0.8333, 0.3555], ["N", 0.5, 0.3333, 0.3555], ["N", 0.6667, 0.6667, 0.3555], ["N", 0.8333, 1.0, 0.3555], ["N", 0.6667, 0.1667, 0.3555], ["N", 0.8333, 0.5, 0.3555], ["N", 0.0, 0.8333, 0.3555], ["N", 1.0, 0.3333, 0.3555], ["H", 0.3333, 1.0, 0.3342], ["H", 0.1667, 0.1667, 0.3342], ["H", 0.3333, 0.5, 0.3342], ["H", 0.5, 0.8333, 0.3342], ["H", 0.6667, 0.6667, 0.3342], ["H", 0.6667, 0.1667, 0.3342], ["H", 0.8333, 0.5, 0.3342], ["H", 0.0, 0.8333, 0.3342], ["H", 1.0, 0.3333, 0.3342], ["Ga", 0.0029, 0.501, 0.9988], ["Ga", 0.167, 0.8316, 0.0016], ["Ga", 0.0021, 0.0008, 0.9988], ["Ga", 0.1678, 0.3337, 0.998], ["Ga", 0.3354, 0.6657, 0.9981], ["Ga", 0.3328, 0.1694, 0.0014], ["Ga", 0.5019, 0.4959, 0.0073], ["Ga", 0.6678, 0.8324, 0.9987], ["Ga", 0.5026, 0.0052, 0.9994], ["Ga", 0.6747, 0.336, 0.0005], ["Ga", 0.8382, 0.6666, 0.999], ["Ga", 0.8358, 0.1663, 0.9998], ["N", 0.1706, 0.6644, 0.0134], ["N", 0.334, 0.0021, 0.0136], ["N", 0.1651, 0.1687, 0.0134], ["N", 0.3351, 0.4996, 0.0126], ["N", 0.5012, 0.8344, 0.012], ["N", 0.5053, 0.332, 0.015], ["N", 0.6694, 0.6657, 0.013], ["N", 0.8343, 0.9974, 0.013], ["N", 0.6698, 0.1669, 0.0135], ["N", 0.839, 0.5034, 0.0136], ["N", 0.0003, 0.8342, 0.0133], ["N", 0.0038, 0.3349, 0.0129], ["Ga", 0.1667, 0.6656, 0.0539], ["Ga", 0.3337, 0.0001, 0.0542], ["Ga", 0.1655, 0.1668, 0.0539], ["Ga", 0.3311, 0.4999, 0.0544], ["Ga", 0.5001, 0.8338, 0.0532], ["Ga", 0.501, 0.3315, 0.0554], ["Ga", 0.6693, 0.6687, 0.0545], ["Ga", 0.8339, 1.0, 0.0536], ["Ga", 0.6672, 0.1663, 0.054], ["Ga", 0.8347, 0.5008, 0.054], ["Ga", 1.0, 0.8339, 0.0539], ["Ga", 0.0004, 0.3337, 0.0535], ["N", 0.0, 0.5, 0.0676], ["N", 0.1667, 0.8333, 0.0676], ["N", 0.0, 0.0, 0.0676], ["N", 0.1667, 0.3333, 0.0676], ["N", 0.3333, 0.6667, 0.0676], ["N", 0.3333, 0.1667, 0.0676], ["N", 0.5, 0.5, 0.0676], ["N", 0.6667, 0.8333, 0.0676], ["N", 0.5, 0.0, 0.0676], ["N", 0.6667, 0.3333, 0.0676], ["N", 0.8333, 0.6667, 0.0676], ["N", 0.8333, 0.1667, 0.0676], ["Ga", 0.0, 0.5, 0.1084], ["Ga", 0.1667, 0.8333, 0.1084], ["Ga", 0.0, 0.0, 0.1084], ["Ga", 0.1667, 0.3333, 0.1084], ["Ga", 0.3333, 0.6667, 0.1084], ["Ga", 0.3333, 0.1667, 0.1084], ["Ga", 0.5, 0.5, 0.1084], ["Ga", 0.6667, 0.8333, 0.1084], ["Ga", 0.5, 0.0, 0.1084], ["Ga", 0.6667, 0.3333, 0.1084], ["Ga", 0.8333, 0.6667, 0.1084], ["Ga", 0.8333, 0.1667, 0.1084], ["N", 0.1667, 0.6667, 0.1218], ["N", 0.3333, 1.0, 0.1218], ["N", 0.1667, 0.1667, 0.1218], ["N", 0.3333, 0.5, 0.1218], ["N", 0.5, 0.8333, 0.1218], ["N", 0.5, 0.3333, 0.1218], ["N", 0.6667, 0.6667, 0.1218], ["N", 0.8333, 1.0, 0.1218], ["N", 0.6667, 0.1667, 0.1218], ["N", 0.8333, 0.5, 0.1218], ["N", 0.0, 0.8333, 0.1218], ["N", 1.0, 0.3333, 0.1218], ["Ga", 0.1667, 0.6667, 0.1627], ["Ga", 0.3333, 1.0, 0.1627], ["Ga", 0.1667, 0.1667, 0.1627], ["Ga", 0.3333, 0.5, 0.1627], ["Ga", 0.5, 0.8333, 0.1627], ["Ga", 0.5, 0.3333, 0.1627], ["Ga", 0.6667, 0.6667, 0.1627], ["Ga", 0.8333, 1.0, 0.1627], ["Ga", 0.6667, 0.1667, 0.1627], ["Ga", 0.8333, 0.5, 0.1627], ["Ga", 0.0, 0.8333, 0.1627], ["Ga", 1.0, 0.3333, 0.1627], ["N", 0.0, 0.5, 0.176], ["N", 0.1667, 0.8333, 0.176], ["N", 0.0, 0.0, 0.176], ["N", 0.1667, 0.3333, 0.176], ["N", 0.3333, 0.6667, 0.176], ["N", 0.3333, 0.1667, 0.176], ["N", 0.5, 0.5, 0.176], ["N", 0.6667, 0.8333, 0.176], ["N", 0.5, 0.0, 0.176], ["N", 0.6667, 0.3333, 0.176], ["N", 0.8333, 0.6667, 0.176], ["N", 0.8333, 0.1667, 0.176], ["Ga", 0.0, 0.5, 0.2169], ["Ga", 0.1667, 0.8333, 0.2169], ["Ga", 0.0, 0.0, 0.2169], ["Ga", 0.1667, 0.3333, 0.2169], ["Ga", 0.3333, 0.6667, 0.2169], ["Ga", 0.3333, 0.1667, 0.2169], ["Ga", 0.5, 0.5, 0.2169], ["Ga", 0.6667, 0.8333, 0.2169], ["Ga", 0.5, 0.0, 0.2169], ["Ga", 0.6667, 0.3333, 0.2169], ["Ga", 0.8333, 0.6667, 0.2169], ["Ga", 0.8333, 0.1667, 0.2169], ["N", 0.1667, 0.6667, 0.2303], ["N", 0.3333, 1.0, 0.2303], ["N", 0.1667, 0.1667, 0.2303], ["N", 0.3333, 0.5, 0.2303], ["N", 0.5, 0.8333, 0.2303], ["N", 0.5, 0.3333, 0.2303], ["N", 0.6667, 0.6667, 0.2303], ["N", 0.8333, 1.0, 0.2303], ["N", 0.6667, 0.1667, 0.2303], ["N", 0.8333, 0.5, 0.2303], ["N", 0.0, 0.8333, 0.2303], ["N", 1.0, 0.3333, 0.2303], ["H", 0.3333, 1.0, 0.2516], ["H", 0.1667, 0.1667, 0.2516], ["H", 0.3333, 0.5, 0.2516], ["H", 0.5, 0.8333, 0.2516], ["H", 0.6667, 0.6667, 0.2516], ["H", 0.6667, 0.1667, 0.2516], ["H", 0.8333, 0.5, 0.2516], ["H", 0.0, 0.8333, 0.2516], ["H", 1.0, 0.3333, 0.2516], ["O", 0.6329, 0.8602, 0.8035], ["O", 0.1764, 0.3504, 0.9587], ["O", 0.4653, 0.6987, 0.8491], ["O", 0.4947, 0.1841, 0.8933], ["O", 0.9692, 0.16, 0.6812], ["O", 0.9804, 0.6647, 0.687], ["O", 0.4605, 0.5305, 0.7813], ["In", 0.1566, 0.0111, 0.6454], ["In", 0.3103, 0.329, 0.7564], ["O", 0.666, 0.0085, 0.6779], ["In", 0.8198, 0.4067, 0.8278], ["O", 0.3472, 0.3473, 0.9112], ["In", 0.9896, 0.3288, 0.9374], ["O", 0.6955, 0.6309, 0.8613], ["O", 0.2994, 0.0806, 0.8339], ["O", 0.8218, 0.1562, 0.6251], ["In", 0.9595, 0.8314, 0.7807], ["O", 0.1501, 0.9892, 0.687], ["O", 0.839, 0.25, 0.8494], ["In", 0.2984, 0.01, 0.7791], ["In", 0.4623, 0.1676, 0.7141], ["In", 0.4927, 0.5071, 0.7032], ["In", 0.9949, 0.3283, 0.6463], ["In", 0.138, 0.35, 0.7055], ["O", 0.6757, 0.8389, 0.6246], ["Y", 0.015, 0.2519, 0.8723], ["O", 0.6685, 0.0074, 0.9043], ["Y", 0.1639, 0.8133, 0.7126], ["O", 0.0971, 0.9619, 0.8738], ["O", 0.3447, 0.2113, 0.7843], ["O", 0.4954, 0.5035, 0.6248], ["O", 0.9729, 0.8415, 0.7352], ["O", 0.4737, 0.0116, 0.7948], ["O", 0.1667, 0.8457, 0.6248], ["In", 0.4703, 0.2645, 0.8205], ["In", 0.1382, 0.6379, 0.8834], ["In", 0.6822, 0.6705, 0.9337], ["In", 0.6758, 0.1831, 0.8804], ["In", 0.0979, 0.698, 0.8177], ["O", 0.6358, 0.1623, 0.7309], ["O", 0.1572, 0.8074, 0.964], ["O", 0.6362, 0.3326, 0.8507], ["Y", 0.6787, 0.8285, 0.7589], ["O", 0.3342, 0.8092, 0.9009], ["O", 0.8086, 0.5217, 0.7393], ["In", 0.5272, 0.823, 0.8844], ["In", 0.6713, 0.6792, 0.6481], ["O", 0.1606, 0.6395, 0.7378], ["In", 0.6425, 0.1656, 0.7732], ["O", 0.8435, 0.6673, 0.9602], ["O", 0.0016, 0.6771, 0.9083], ["O", 0.9584, 0.5127, 0.7959], ["O", 0.2853, 0.6463, 0.8019], ["In", 0.2831, 0.4497, 0.8152], ["In", 0.4802, 0.3266, 0.6482], ["In", 0.8008, 0.1713, 0.7072], ["O", 0.1627, 0.3393, 0.6235], ["O", 0.8206, 0.3095, 0.6726], ["O", 0.4872, 0.0201, 0.9611], ["O", 0.3442, 0.3594, 0.6754], ["Y", 0.8167, 0.9961, 0.9325], ["O", 0.3213, 0.4868, 0.7275], ["O", 0.2505, 0.7931, 0.849], ["O", 0.3245, 0.1672, 0.6237], ["In", 0.7633, 0.0476, 0.8269], ["O", 0.0177, 0.0059, 0.9599], ["In", 0.4355, 0.838, 0.8223], ["O", 0.6569, 0.3327, 0.6259], ["O", 0.649, 0.345, 0.7918], ["O", 0.8369, 0.3285, 0.9093], ["In", 0.3207, 0.5043, 0.6479], ["O", 0.3306, 0.6655, 0.623], ["In", 0.8284, 0.9945, 0.6507], ["O", 0.3399, 0.6637, 0.9592], ["O", 0.8146, 0.1712, 0.7903], ["In", 0.9904, 0.0051, 0.7085], ["In", 0.8235, 0.6729, 0.7086], ["In", 0.3326, 0.839, 0.9431], ["O", 0.8476, 0.1587, 0.9623], ["O", 0.0011, 0.0339, 0.7911], ["O", 0.9737, 0.576, 0.8533], ["O", 0.6481, 0.6533, 0.7302], ["O", 0.3164, 0.0049, 0.7362], ["O", 0.4965, 0.6626, 0.6745], ["In", 0.6441, 0.1551, 0.6488], ["In", 0.1903, 0.1751, 0.9347], ["O", 0.1465, 0.4694, 0.9013], ["Y", 0.3015, 0.9924, 0.8766], ["O", 0.8282, 0.0203, 0.7353], ["O", 0.1527, 0.2794, 0.8394], ["O", 0.9013, 0.0314, 0.8527], ["O", 0.4939, 0.1766, 0.6727], ["In", 0.086, 0.0468, 0.8337], ["O", 0.7466, 0.6933, 0.7847], ["O", 0.9626, 0.3211, 0.7337], ["O", 0.9803, 0.8112, 0.8251], ["O", 0.6758, 0.3421, 0.9629], ["O", 0.35, 0.2243, 0.9652], ["O", 0.2445, 0.0142, 0.923], ["O", 0.8222, 0.8414, 0.6797], ["O", 0.6619, 0.5193, 0.6759], ["O", 0.9928, 0.4902, 0.9605], ["In", 0.838, 0.4932, 0.9347], ["O", 0.6584, 0.4842, 0.9176], ["O", 0.4496, 0.434, 0.8353], ["O", 0.8558, 0.8296, 0.9127], ["O", 0.1382, 0.8115, 0.7802], ["O", 0.6774, 0.8189, 0.9609], ["O", 0.5129, 0.6525, 0.9094], ["O", 0.496, 0.9959, 0.6236], ["In", 0.3202, 0.5113, 0.9278], ["Y", 0.9131, 0.7541, 0.8712], ["In", 0.3268, 0.8271, 0.6424], ["In", 0.9822, 0.1819, 0.7658], ["In", 0.3144, 0.6198, 0.7588], ["Y", 0.8587, 0.5212, 0.654], ["O", 0.9917, 0.0069, 0.6248], ["O", 0.8196, 0.6535, 0.6249], ["In", 0.9688, 0.496, 0.7528], ["Y", 0.5314, 0.4284, 0.8799], ["O", 0.4891, 0.7991, 0.7402], ["O", 0.1289, 0.1899, 0.7322], ["Y", 0.6102, 0.6568, 0.8236], ["O", 0.9837, 0.4871, 0.6237], ["O", 0.1497, 0.4741, 0.6732], ["O", 0.166, 0.3738, 0.7779], ["O", 0.5741, 0.995, 0.8517], ["In", 0.0344, 0.8464, 0.9361], ["In", 0.641, 0.4986, 0.7631], ["O", 0.4878, 0.3521, 0.7326], ["In", 0.5093, 0.8284, 0.6975], ["O", 0.3362, 0.8378, 0.6846], ["O", 0.0154, 0.1727, 0.914], ["Y", 0.495, 0.2048, 0.9385]]}, "definitions": "The barrier for holes is the channel's valence edge less the insulator's, and that for electrons is the insulator's conduction edge less the channel's. By our own rule, the glass's valence edge passes over one filled level for every 20 anions, which in oxides usually puts it 0.2 to 0.7 eV under the highest, and with nitrogen can put it further. Its conduction edge passes over up to as many empty levels that are spread over fewer than ten atoms.", "run_times": ["r²SCAN and HSE06 on the channel's crystal (4 atoms): 11 s on 16 vCPUs (Intel Xeon).", "melt, quench and vibrations of the glass with PET-MAD, 6 runs (115 atoms): 1,136 to 2,572 s each on 4 vCPUs (AMD EPYC, Intel Xeon).", "r²SCAN relaxation of the glass in the DFT code, 6 runs (115 atoms): 101 to 477 s each on 16 vCPUs (AMD EPYC, Intel Xeon).", "levels of the glass in the DFT code, once with HSE06 and twice with dielectric-dependent PBE0, 6 runs (115 atoms): 324 to 679 s each on 16 vCPUs (AMD EPYC, Intel Xeon).", "melt and quench of the insulator on the channel with PET-MAD, 10 runs (302 atoms): 774 to 1,730 s each on 16 vCPUs (AMD EPYC, Intel Xeon).", "r²SCAN relaxation of the stack in the DFT code, 10 runs (392 atoms): 399 to 1,588 s each on 16 vCPUs (AMD EPYC, Intel Xeon)."]}